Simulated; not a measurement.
{"material": "amorphous SiO₂/largely crystalline HfO₂ with an oxide layer of 75% La and 25% Mg", "family": "dipole layers between amorphous silica and largely crystalline hafnia", "design": {"dopant": "La", "codopant": "Mg", "share": 25}, "added_cations_1e14_per_cm2": {"La": 5.44, "Mg": 1.81}, "method": "Learned potentials made this structure. NEP89 quenched the two films, and PET-MAD relaxed them, and then, with every mass set to 25 u, melted the middle of the stack at 5000 K, held it at 3200 K for 4.5 ps, cooled it to 1400 K in 9 ps and then to 100 K, and relaxed it. r²SCAN at 500 eV (PAW, Γ point, dipole correction) then relaxed it for up to 12 steps, towards 0.12 eV/Å. Atoms tagged 0 stayed where the potentials put them, and those tagged 2 moved as one body. The undoped stacks' and crystalline oxides' values were calculated beforehand in the DFT code, with the same PAW files. A threshold shift is the vacuum step of a blank, which is the same stack with a layer of HfO₂, less this stack's.", "check_against_measurements": "This method missed its check: for six elements, differences between mean shifts were 0.32 V off, where 0.25 was allowed and predicting no change gives 0.44. That supports a large change's direction, and not its size. The other quantities are unchecked.", "limits": "There is no silicon channel, gate metal or fixed charge, and the layer was put at the interface by hand. The potentials have no explicit long-range electrostatics. PET-MAD's energies favour large dipoles more than r²SCAN's do, so it probably exaggerates differences between layers. The slab's free faces can set its gap. The melt's height is fixed by an assumed volume for each oxide, which the added thickness mostly repeats.", "note": "This is one small glass. Its step scatters from glass to glass by 0.6 to 1.2 V, depending on the layer, so only the mean of many is a prediction. A state's shares are as the DFT code divides it among the atoms, and another division would give other shares.", "zero_of_the_shifts": "The blank only adds HfO₂ to HfO₂, which should shift nothing, yet its vacuum step lies 0.26 ± 0.05 V from that of the stack with no layer, for an unknown cause. So the zero of these shifts is unsure by about that much, and those from the blank were mostly more negative than the measured ones.", "threshold_shift_of_all_cells_V": {"mean": -0.544, "standard_error": 0.069, "cells": 126, "mean_from_the_stack_with_no_layer": -0.279}, "r2SCAN": {"vacuum_step_hafnia_less_silica_eV": -0.757, "slab_gap_eV": 4.553, "highest_filled_state_shares": {"O": 0.95, "Si": 0.0, "Hf": 0.04, "La": 0.0, "Mg": 0.0}, "lowest_empty_state_shares": {"O": 0.42, "Si": 0.01, "Hf": 0.51, "La": 0.05, "Mg": 0.0}, "threshold_shift_V": -1.034, "largest_force_left_eV_per_angstrom": 0.517, "dopants": {"La": {"effective_coordination_number": 5.2, "oxygen_bond_angstrom": 2.404, "share_of_its_oxygens_on_Si": 0.27, "share_of_its_oxygens_on_Hf": 0.77}, "Mg": {"effective_coordination_number": 4.78, "oxygen_bond_angstrom": 2.092, "share_of_its_oxygens_on_Si": 0.0, "share_of_its_oxygens_on_Hf": 1.0}}, "Si_O_Si_bridges": 44, "oxygens_on_one_Si": 8, "O_O_bonds": 0}, "structure_from_the_learned_potentials": {"cell_angstrom": [10.5, 10.5, 29.0], "elements": "O O Si O Si O Si O O O O Si O Si O O Si O O O O O O Si O O O O Si O O O Si Si Si O O Si O O Si O Si O O Si Si O O Si O Si Si O Si Si O O O O O O O O O O O Si O O Si Si Hf O O Hf O Hf Hf O O O O O O Hf O Hf O O O O O Hf Hf O Hf Hf O O Hf Hf O O Hf Hf Hf O O Hf O Hf O O O O O O Hf Hf O O O Hf O Hf O O O O O O O O O O O O Hf O O O Hf Hf O O La O Mg O La O Mg La O La O La O O La O O", "tags": "1110001100010010101011111100111101111010010011000101000010111001101101012222221122122222112122221221112112112121112222121212112111211111211211211111111111111111111", "positions_angstrom": [[6.944, 2.628, 10.384], [3.078, 5.538, 9.961], [2.166, 6.594, 10.815], [10.055, 2.446, 8.979], [4.059, 4.326, 6.029], [10.076, 6.903, 7.821], [3.962, 7.929, 12.663], [2.946, 9.43, 18.926], [9.13, 8.247, 5.942], [6.52, 6.773, 7.784], [8.006, 0.011, 5.874], [5.344, 9.709, 10.831], [5.602, 4.932, 5.963], [1.937, 6.441, 5.721], [1.183, 7.38, 9.77], [5.473, 0.71, 6.611], [9.117, 7.848, 12.987], [7.048, 4.171, 8.016], [10.28, 7.824, 14.095], [9.766, 10.467, 7.727], [9.144, 0.32, 10.146], [5.706, 8.342, 10.004], [4.366, 0.199, 9.998], [3.361, 1.345, 9.48], [3.78, 2.912, 9.731], [7.848, 5.05, 10.473], [3.003, 5.303, 5.183], [2.064, 6.485, 7.346], [1.397, 1.544, 11.589], [6.515, 4.624, 13.07], [1.539, 3.812, 8.816], [3.096, 8.21, 13.998], [3.913, 1.186, 6.455], [8.951, 6.202, 10.369], [6.789, 4.116, 9.738], [6.65, 0.116, 11.055], [10.151, 5.147, 9.88], [9.46, 9.825, 6.237], [5.464, 4.764, 10.516], [7.665, 1.368, 8.069], [1.809, 9.397, 5.978], [8.181, 7.454, 9.592], [6.841, 5.403, 6.96], [6.835, 9.361, 7.987], [9.425, 6.773, 11.788], [0.267, 3.66, 9.758], [6.793, 7.977, 8.843], [0.389, 10.054, 5.453], [3.007, 0.001, 5.746], [6.853, 1.608, 11.674], [3.948, 2.685, 5.737], [3.068, 4.229, 9.016], [1.074, 7.456, 8.182], [0.328, 6.162, 5.416], [9.141, 1.09, 8.743], [9.542, 6.713, 6.294], [7.631, 7.616, 13.532], [3.537, 4.511, 7.51], [5.763, 1.916, 12.785], [8.34, 1.424, 12.397], [1.94, 1.009, 10.179], [3.166, 1.264, 7.901], [1.465, 8.93, 7.541], [4.801, 9.307, 12.327], [3.076, 7.827, 11.32], [2.218, 7.992, 5.216], [0.693, 3.046, 11.257], [5.227, 5.03, 12.12], [8.254, 5.712, 6.181], [8.977, 9.324, 12.326], [6.946, 0.243, 7.117], [9.275, 0.245, 11.731], [9.856, 8.875, 23.38], [2.852, 2.378, 21.811], [8.101, 4.782, 23.806], [8.104, 0.968, 22.291], [9.85, 2.38, 21.808], [4.603, 0.968, 22.294], [5.563, 3.063, 14.465], [8.229, 1.16, 20.2], [2.852, 7.626, 21.794], [1.104, 10.02, 23.812], [7.266, 2.333, 15.261], [8.107, 10.024, 23.812], [9.854, 5.098, 21.992], [6.354, 8.877, 23.384], [6.352, 10.352, 22.002], [1.105, 6.213, 22.274], [1.052, 3.734, 20.098], [0.264, 3.5, 17.693], [4.6, 10.023, 23.817], [2.612, 1.446, 17.838], [9.859, 7.626, 21.792], [2.854, 3.631, 23.392], [6.353, 3.634, 23.388], [8.102, 2.338, 23.763], [1.17, 5.205, 18.609], [9.852, 3.632, 23.39], [9.855, 10.352, 21.996], [3.742, 2.503, 15.303], [6.105, 8.801, 16.593], [6.771, 6.134, 14.488], [4.605, 2.336, 23.768], [4.533, 1.554, 20.015], [6.417, 7.585, 19.683], [1.104, 0.967, 22.29], [9.961, 2.451, 19.538], [1.075, 6.57, 20.171], [1.104, 7.577, 23.75], [9.714, 7.493, 19.687], [1.104, 4.776, 23.808], [1.964, 2.992, 16.488], [4.673, 10.113, 16.306], [2.902, 3.968, 18.288], [6.354, 5.099, 21.986], [8.107, 7.584, 23.746], [6.349, 2.379, 21.807], [2.856, 5.096, 21.994], [1.368, 10.234, 18.158], [8.104, 6.217, 22.272], [8.342, 3.545, 19.392], [4.605, 4.78, 23.808], [8.028, 6.333, 20.122], [2.853, 8.874, 23.382], [1.531, 9.662, 16.227], [8.051, 10.397, 18.561], [1.099, 2.333, 23.765], [5.855, 4.102, 18.635], [4.622, 6.681, 20.012], [6.549, 1.232, 18.209], [6.356, 7.629, 21.793], [8.349, 5.694, 15.471], [2.409, 6.656, 17.862], [1.958, 4.844, 15.662], [1.148, 1.103, 20.025], [8.113, 8.839, 19.819], [4.607, 7.583, 23.746], [5.904, 9.262, 18.601], [6.504, 2.573, 19.643], [2.854, 10.351, 21.998], [9.972, 6.202, 18.113], [10.401, 9.016, 18.653], [4.604, 6.215, 22.273], [2.692, 2.468, 19.689], [6.555, 6.917, 17.779], [4.111, 4.145, 12.878], [1.925, 4.026, 13.363], [5.462, 7.342, 15.455], [4.522, 0.213, 18.323], [4.96, 6.6, 12.609], [3.044, 0.183, 14.7], [0.866, 1.978, 15.222], [2.861, 7.637, 19.724], [7.993, 4.94, 17.514], [9.678, 1.055, 17.937], [4.496, 5.573, 17.417], [1.595, 5.844, 12.1], [1.354, 7.367, 15.55], [7.872, 9.778, 16.556], [5.732, 4.663, 15.668], [9.057, 1.165, 15.463], [0.279, 0.576, 12.22], [2.474, 1.74, 12.738]]}, "structure_after_r2SCAN": {"cell_angstrom": [10.5, 10.5, 29.0], "elements": "O O Si O Si O Si O O O O Si O Si O O Si O O O O O O Si O O O O Si O O O Si Si Si O O Si O O Si O Si O O Si Si O O Si O Si Si O Si Si O O O O O O O O O O O Si O O Si Si Hf O O Hf O Hf Hf O O O O O O Hf O Hf O O O O O Hf Hf O Hf Hf O O Hf Hf O O Hf Hf Hf O O Hf O Hf O O O O O O Hf Hf O O O Hf O Hf O O O O O O O O O O O O Hf O O O Hf Hf O O La O Mg O La O Mg La O La O La O O La O O", "tags": "1110001100010010101011111100111101111010010011000101000010111001101101012222221122122222112122221221112112112121112222121212112111211111211211211111111111111111111", "positions_angstrom": [[6.839, 2.628, 10.326], [3.014, 5.568, 9.946], [2.134, 6.662, 10.793], [10.055, 2.446, 8.979], [4.059, 4.326, 6.029], [10.076, 6.903, 7.821], [4.086, 7.944, 12.555], [3.49, 9.821, 18.588], [9.13, 8.247, 5.942], [6.52, 6.773, 7.784], [8.006, 0.011, 5.874], [5.329, 9.739, 10.714], [5.602, 4.932, 5.963], [1.937, 6.441, 5.721], [1.17, 7.473, 9.764], [5.473, 0.71, 6.611], [9.158, 7.968, 13.156], [7.048, 4.171, 8.016], [10.472, 7.921, 14.044], [9.766, 10.467, 7.727], [9.174, 0.311, 10.129], [5.638, 8.345, 9.932], [4.291, 0.233, 9.992], [3.266, 1.366, 9.484], [3.651, 2.938, 9.745], [7.874, 4.943, 10.457], [3.003, 5.303, 5.183], [2.064, 6.485, 7.346], [1.354, 1.59, 11.573], [6.585, 4.661, 12.783], [1.449, 3.915, 8.758], [3.306, 8.219, 13.912], [3.913, 1.186, 6.455], [8.865, 6.192, 10.514], [6.776, 4.111, 9.674], [6.662, 0.11, 10.874], [10.15, 5.238, 9.999], [9.46, 9.825, 6.237], [5.458, 4.884, 10.286], [7.665, 1.368, 8.069], [1.809, 9.397, 5.978], [8.134, 7.428, 9.666], [6.841, 5.403, 6.96], [6.835, 9.361, 7.987], [9.029, 6.719, 12.044], [0.211, 3.722, 9.75], [6.793, 7.977, 8.843], [0.389, 10.054, 5.453], [3.007, 0.001, 5.746], [6.769, 1.576, 11.574], [3.948, 2.685, 5.737], [2.996, 4.261, 8.998], [1.074, 7.456, 8.182], [0.328, 6.162, 5.416], [9.141, 1.09, 8.743], [9.542, 6.713, 6.294], [7.801, 8.035, 14.09], [3.537, 4.511, 7.51], [5.611, 1.812, 12.634], [8.242, 1.4, 12.335], [1.833, 0.999, 10.147], [3.166, 1.264, 7.901], [1.465, 8.93, 7.541], [4.868, 9.36, 12.243], [3.153, 7.829, 11.253], [2.218, 7.992, 5.216], [0.673, 3.094, 11.224], [5.28, 5.122, 11.902], [8.254, 5.712, 6.181], [8.998, 9.294, 12.231], [6.946, 0.243, 7.117], [9.25, 0.25, 11.71], [10.456, 9.239, 23.044], [3.452, 2.741, 21.475], [8.701, 5.145, 23.47], [8.705, 1.331, 21.955], [10.45, 2.744, 21.472], [5.203, 1.331, 21.958], [5.547, 3.22, 14.179], [8.834, 1.462, 19.863], [3.453, 7.989, 21.458], [1.704, 10.383, 23.476], [7.211, 2.498, 14.911], [8.707, 10.388, 23.476], [10.454, 5.462, 21.656], [6.955, 9.24, 23.048], [6.953, 10.716, 21.666], [1.706, 6.577, 21.938], [1.671, 4.089, 19.839], [0.622, 3.975, 17.548], [5.201, 10.387, 23.481], [2.986, 1.842, 17.522], [10.459, 7.99, 21.456], [3.455, 3.995, 23.056], [6.954, 3.998, 23.051], [8.702, 2.702, 23.427], [1.764, 5.561, 18.367], [10.452, 3.996, 23.054], [10.456, 10.716, 21.66], [3.771, 2.638, 14.996], [6.771, 8.957, 16.131], [6.874, 6.157, 14.269], [5.205, 2.7, 23.432], [5.12, 1.871, 19.624], [7.02, 7.932, 19.317], [1.704, 1.33, 21.954], [10.524, 2.812, 19.278], [1.643, 6.964, 19.86], [1.704, 7.941, 23.414], [10.296, 7.894, 19.371], [1.704, 5.139, 23.472], [2.158, 3.304, 16.229], [5.354, 10.331, 15.856], [3.385, 4.294, 17.947], [6.954, 5.463, 21.65], [8.707, 7.947, 23.409], [6.949, 2.742, 21.471], [3.456, 5.46, 21.658], [1.893, 10.619, 17.837], [8.705, 6.58, 21.936], [8.879, 3.88, 19.218], [5.206, 5.144, 23.472], [8.676, 6.684, 19.767], [3.454, 9.238, 23.046], [2.064, 10.022, 15.939], [8.786, 10.699, 18.198], [1.7, 2.696, 23.428], [6.493, 4.356, 18.236], [5.23, 7.02, 19.685], [7.222, 1.496, 17.842], [6.956, 7.993, 21.457], [8.384, 5.409, 15.154], [3.001, 7.009, 17.629], [2.182, 5.159, 15.484], [1.72, 1.453, 19.753], [8.657, 9.198, 19.52], [5.208, 7.946, 23.409], [6.433, 9.461, 18.131], [7.085, 2.832, 19.278], [3.454, 10.714, 21.662], [10.656, 6.708, 17.703], [10.84, 9.454, 18.302], [5.204, 6.579, 21.937], [3.266, 2.798, 19.359], [7.306, 7.223, 17.434], [4.133, 4.278, 12.609], [1.936, 4.169, 13.239], [5.72, 7.439, 15.381], [5.17, 0.453, 17.898], [5.187, 6.708, 12.436], [3.624, 0.259, 14.339], [0.802, 2.67, 14.941], [3.482, 8.032, 19.402], [8.725, 5.303, 17.362], [10.34, 1.444, 17.65], [5.054, 5.903, 17.205], [1.46, 6.004, 12.056], [1.636, 7.637, 15.533], [8.514, 10.089, 16.216], [5.576, 4.889, 15.217], [9.161, 1.609, 15.062], [0.198, 0.702, 12.276], [2.508, 1.784, 12.625]]}, "run_times": ["melt and quench of 2 cells with the learned potential PET-MAD, 64 runs (163 atoms): 2,056 to 5,463 s each on 4 vCPUs (AMD EPYC, Intel Xeon).", "r²SCAN relaxation, 126 runs (163 atoms): 130 to 1,142 s each on 16 vCPUs (AMD EPYC, Intel Xeon).", "HSE06 single point, 4 runs (163 atoms): 418 to 1,018 s each on 16 vCPUs (AMD EPYC, Intel Xeon)."]}